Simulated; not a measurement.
{"formula": "Y2V2Co15", "space_group": "R-3m", "property": "magnetic ground state among collinear orders", "method": {"name": "r²SCAN", "program": "dft", "known_error": "On metals of V to Ni other than oxides and halides in our tests, it told rightly whether a magnet has a net moment or is an antiferromagnet in 82 of 96, made strong magnets' net moments 14% too large on average, and gave moments to 13 of 22 that have no magnetic order. Its competing phases and elements may have used any of our builds. Put on one zero, their energies agreed within 0.13 meV per atom in nine of ten, but about one magnetic run in fifty ended in another state."}, "notes": ["The moments are spins alone, and a site's is that within a sphere whose radius is about 0.4 of its atom's shortest bond.", "A label such as Co1 counts that element's sites, in the structure's order.", "Moments that are too large can reverse the polarisation's sign, as they do in iron.", "r²SCAN puts the magnetic metals Cr, Fe and Co too low in energy beside many of their compounds, so one that has been made can seem unstable, most of all where that element is among its competing phases.", "In our tests r²SCAN made most magnetic metals' net moments too large, a few by over half. A weak moment can be several times too large, and even a large one may not be real."], "caution": "Some of these results are doubtful; see the notes after them.", "values": {"magnetic_order": "ferrimagnetic", "kind_of_order_is_decided_in_this_method": true, "net_moment_μB_per_formula_unit": 22.49, "magnetisation_T": 1.08, "site_moments_μB": {"Y": -0.24, "V": -0.39, "Co1": 1.73, "Co2": 1.83, "Co3": 1.77}, "spin_polarisation_at_fermi_level_percent": -51, "list_of_orders": [{"order": "parallel spins on Co1, Co2 and Co3 with V opposed", "energy_meV_per_magnetic_atom": 0}, {"order": "spins opposed in all of the V–V pairs at 2.25 Å, half of the Co1–Co2 pairs at 2.38 Å, none of the Co1–Co3 pairs at 2.41 Å, none of the Co2–Co2 pairs at 2.43 Å and all of the Co1–V pairs at 2.56 Å (0.7 μB on V)", "energy_meV_per_magnetic_atom": 136}, {"order": "spins opposed in all of the V–V pairs at 2.25 Å, half of the Co1–Co2 pairs at 2.38 Å, none of the Co1–Co3 pairs at 2.41 Å, all of the Co2–Co2 pairs at 2.43 Å and all of the Co1–V pairs at 2.56 Å (0.7 μB on V)", "energy_meV_per_magnetic_atom": 178}]}, "structure": {"cell": {"a": 8.315, "c": 12.138}, "sites": [["Y", "6c", 0, 0, 0.347], ["V", "6c", 0, 0, 0.0928], ["Co", "9d", 0.5, 0, 0.5], ["Co", "18f", 0.2918, 0, 0], ["Co", "18h", 0.1671, 0.8329, 0.1794]], "relaxed_in": "r²SCAN", "starting_structure": "a calculated one from the Alexandria database"}, "ground_state": {"method": "r²SCAN", "program": "dft", "energy_above_hull_meV_per_atom": 21}, "notes_on_the_results": {"notes": ["By their coarse meshes of k-points, the list's energies can be several meV off.", "The polarisation is averaged over about 0.1 eV, and is negative since it favours the minority spin.", "This is the lowest state found from 13 collinear starts. The list's distances and energies, per Co, are from rougher runs with fewer k-points, on the structure relaxed from parallel spins. With the two compared states relaxed and with the full k-points, the best other state whose large spins aren't parallel lies 110 meV per Co higher. The list leaves out further states, from +184 up."]}}